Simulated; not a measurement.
{"formula": "Ca2Co", "space_group": "C2/m", "property": "magnetic ground state among collinear orders", "method": {"name": "r²SCAN+rVV10", "program": "dft", "known_error": "On metals of V to Ni other than oxides and halides in our tests, it told rightly whether a magnet has a net moment or is an antiferromagnet in 82 of 96, made strong magnets' net moments 14% too large on average, and gave moments to 13 of 22 that have no magnetic order. Its competing phases and elements may have used any of our builds. Put on one zero, their energies agreed within 0.13 meV per atom in nine of ten, but about one magnetic run in fifty ended in another state."}, "notes": ["The moments are spins alone, and a site's is that within a sphere whose radius is about 0.4 of its atom's shortest bond.", "A label such as Ca1 counts that element's sites, in the structure's order.", "r²SCAN puts the magnetic metals Cr, Fe and Co too low in energy beside many of their compounds, so one that has been made can seem unstable, most of all where that element is among its competing phases.", "Plain r²SCAN's moments in the antiferromagnetic metals that we tested were about right where the measured ones are large, but 1 to 2 μB too high where those are about 2 μB or less. Plain r²SCAN also gives moments, small or large, to many metals that have no magnetic order."], "caution": "Some of these results are doubtful; see the notes after them.", "structure": {"cell": {"a": 15.285, "b": 3.987, "c": 6.006, "beta": 101.67}, "sites": [["Ca", "4i", 0.086, 0, 0.2951], ["Ca", "4i", 0.3384, 0, 0.175], ["Co", "4i", 0.2617, 0, 0.5853]], "relaxed_in": "r²SCAN+rVV10", "starting_structure": "a calculated one from the Open Quantum Materials Database"}, "values": {"magnetic_order": "antiferromagnetic", "kind_of_order_is_decided_in_this_method": true, "net_moment_μB_per_formula_unit": 0.0, "site_moments_μB": {"Ca1": [0.07, -0.07], "Ca2": [0.05, -0.05], "Co": [1.72, -1.72]}, "list_of_orders": [{"order": "the ground state's order (spins opposed in none of the Co–Co pairs at 2.24 Å, all at 5.43 Å and all at 7.52 Å)", "energy_meV_per_magnetic_atom": -10.2}, {"order": "spins opposed in none of the Co–Co pairs at 2.24 Å, all at 5.43 Å and none at 7.52 Å", "energy_meV_per_magnetic_atom": -9.3}, {"order": "spins opposed in none of the Co–Co pairs at 2.24 Å, none at 5.43 Å and all at 7.52 Å", "energy_meV_per_magnetic_atom": -2.2}, {"order": "parallel spins", "energy_meV_per_magnetic_atom": 0}, {"order": "spins opposed in all of the Co–Co pairs at 2.24 Å, none at 5.43 Å and none at 7.52 Å (0.9 μB on Co)", "energy_meV_per_magnetic_atom": 265}]}, "ground_state": {"method": "r²SCAN+rVV10", "program": "dft", "energy_above_hull_meV_per_atom": 129}, "notes_on_the_results": {"notes": ["By their coarse meshes of k-points, the list's energies can be several meV off.", "Spins are parallel out to 3.99 Å, and opposed in all of the Co–Co pairs at 5.44 Å and in all at 6.01 Å.", "This is the lowest state found from 13 collinear starts. The list's distances and energies, per Co, are from rougher runs with fewer k-points, on the structure relaxed from parallel spins. With the two compared states relaxed and with the full k-points, this state lies 14.8 meV per Co below parallel spins. The list leaves out further states, from +132 up."]}}